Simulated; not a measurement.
{"formula": "Cu7Ag", "space_group": "Fm-3m", "property": "vacancy", "of": {"defect": "Ag vacancy", "charge": 0}, "method": {"name": "r²SCAN supercell, relaxed in a fixed cell", "program": "dft", "known_error": "In 25 pure metals the vacancy's energy was 0.3 eV from the measured one on average and up to 1.1 eV off; no alloy or metallic compound was checked, and of magnetic compounds only two oxides, whose O vacancies were 0.3 and 0.9 eV too high."}, "notes": ["It is in a supercell of 64 atoms that repeats every 10.3 Å."], "caution": "Some of these results are doubtful; see the notes after them.", "structure": {"cell": {"a": 7.315}, "sites": [["Cu", "4a", 0, 0, 0], ["Cu", "24d", 0, 0.25, 0.25], ["Ag", "4b", 0.5, 0.5, 0.5]], "relaxed_in": "r²SCAN", "starting_structure": "an ordered model of a disordered alloy, made by putting other elements into a structure from the Materials Project or the Crystallography Open Database and relaxing it with the learned potential PET-OMat"}, "values": {"formation_energy_with_its_atom_put_in_its_element_eV": 0.7, "the_same_with_no_atom_moved_eV": 0.97, "element_as": "fcc Ag (space group Fm-3m)", "change_of_net_moment_muB": 0.0}, "ground_state": {"method": "r²SCAN", "program": "dft", "energy_above_hull_meV_per_atom": 71, "magnetic_order": "none"}, "notes_on_the_results": {"notes": ["Relaxing moves the nearest atoms: 12 Cu by 0.08 Å inwards on average.", "A learned potential (PET-OMat) gave DFT its first guess, and found no other low minimum by pushing the atoms around this vacancy.", "The crystal lies above a mixture that has elemental Ag, so Ag's chemical potential in it may be above the element's, which would raise the energy by as much.", "The remaining notes are on the crystal's structure and ground state.", "Another structure of this formula, one from OQMD in space group Pmmm, lies 20 meV per atom below the crystal."]}, "run_times": {"this_property": ["The learned potential PET-OMat, relaxations of a supercell with a vacancy (63 atoms, 1 defect position): 25 s on 16 vCPUs (Intel Xeon).", "r²SCAN relaxation in a fixed cell, 2 runs (3×3×3 k-mesh, 4 steps): 23 s (64 atoms) and 24 s (63 atoms) on 16 vCPUs (AMD EPYC).", "r²SCAN single point, 3 runs (63 atoms): from 25 s (3×3×3 k-mesh, spin-polarised) to 64 s (6×6×6 k-mesh) on 16 vCPUs (AMD EPYC), summing to 2.1 min.", "r²SCAN single point, 3 runs: from 4 s (8 atoms, 6×6×6 k-mesh) to 58 s (63 atoms, 3×3×3 k-mesh) on 4 vCPUs, summing to 69 s.", "Together these used 57 vCPU-minutes.", "Its runs, timed or not, include those on the perfect crystal, but not any shared ones behind its element's energy."]}}